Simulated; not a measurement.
{"property": "XPS core-level shifts at a defect", "host": "hexagonal La₂O₃", "formula": "La2O3", "space_group": "P-3m1", "defect": "Si on a site of La next to Y on a site of La", "symbol": "Si_La–Y_La(+1)", "charge": 1, "series": ["Core-level shifts of Si in hexagonal La₂O₃", "Core-level shifts of Y in hexagonal La₂O₃", "Core-level shifts of the host's atoms around a guest on a site of La next to Y on a site of La in hexagonal La₂O₃"], "method": "Every value is calculated by DFT, and not measured, in the plane-wave PAW program VASP 6.6.1. The cell has 120 sites, on a lattice from r²SCAN in our DFT code, with one mean-value k-point, a cutoff of 410 eV and the PAW files La, O, Si_GW and Y_sv. The start is the lowest state of this charge in an earlier search of many sites, shapes and spins, in r²SCAN and HSE06. Its relaxation is in the meta-GGA r²SCAN, as a closed shell. That state's bonds, charges and core levels are used to choose at most three atoms, within 5.5 Å of the defect. On that structure, r²SCAN, the screened hybrid HSE06 and the GGA PBEsol give each one's binding energy as the difference of two total energies (ΔSCF), without and with a whole core hole. Its electron leaves the cell, the valence electrons relax, and the atoms and the other core electrons are held. The hole has no spin, and there is no spin–orbit coupling. Such an energy holds a constant of the PAW file, so only its shift is given, from a reference in the same supercell. Our own code aligns each cell with the perfect one by its far atoms' core levels, and takes out the potential of a charged defect's images, as Kumagai and Oba's point charges (Phys. Rev. B 89, 195205) in the crystal's calculated static permittivity. Bader charges are from critic2, with the smooth valence density summed in the whole density's basins, so they can differ from all-electron ones. The warm-ups start from neutral atoms' density, which in a charged cell draws a harmless warning from VASP's mixer (BRMIX).", "definitions": "A positive shift is to a higher binding energy. It's that between two peaks of one sample, with one Fermi level, in the limit of few defects. A defect that moves the Fermi level also moves all the peaks together, which isn't counted. A charged defect's own potential is counted, with no screening by free carriers or by a nearby defect of the other sign. The initial-state part is from the Kohn–Sham core level in the ground state, and the screening part is the rest, which is negative where the electrons screen the hole better than at the reference. The final state is the one that an SCF with a closed shell reached, and there are no satellites, widths or intensities. Few atoms lie beside a dilute defect, so a shift doesn't show that its peak could be seen. A small v is a vacancy.", "lab_check": "This method missed its lab check, whose mark was a mean miss of 25%. On 36 shifts of a host's atom with one or two known bonds changed, r²SCAN's mean miss was 0.63 eV, or 56% of the measured shifts' mean size (59% in HSE06 and 52% in PBEsol). Of the 34 that were measured at 0.3 eV or more, it gave 33 the right sign and 1 almost no shift, but it gave the smaller shift of Si–H in silicon the wrong sign. All are lines of O, C, Si, Ge or As, so no metal's line was checked, and none was measured at a lone defect in a bulk crystal. They are of the same bond at a surface, at an interface or in a film, where its strain, screening and charge differ. Our shift was too large in 13 of the 14 where our defect was charged (mostly O–H), and too small in 15 of the 22 where it was neutral. On 6 shifts between two forms of a guest, mostly in heavily doped or implanted samples, r²SCAN's mean miss was 2.55 eV (89%), with every sign right. Most of that miss is from two shifts in SiO₂ between forms of opposite charge, which it made about 2.5 times too large.", "known_error": "In our tests in r²SCAN, a cell about twice as large moved 35 shifts at 16 charged defects by a mean 0.02 eV (1.5% of their mean size) and at most 0.08, and 12 shifts at 6 neutral ones by a mean 0.04 eV (6%) and at most 0.15, at a deep defect in silicon. A cutoff of 600 eV with harder PAW files for the light elements moved 20 shifts by a mean 0.01 eV (0.7%). Like atoms' core levels in the perfect cells differ by up to 0.04 eV, and mostly by under 0.01, so a shift of under 0.1 eV means little. Searching 61 defects again, with three times the random moves, found a lower state at 7 of their 183 stable charges (4%).", "notes": ["In our tests on a few gas molecules, the frozen core of this PAW file for Si made Si 2p shifts about 10% larger than all-electron ΔSCF's in PySCF with bonds to F or Cl, and about 20% with bonds to O."], "lines": [{"line": "Si 2p", "atom": "Si1", "which": "the defect's own Si", "neighbours_in_r²SCAN": "4 O at 1.64 to 1.68 Å", "Bader_charge_in_r²SCAN_e": 3.15, "against": "the line of Si_La(+1) in the same crystal", "shift_eV": {"r²SCAN": -0.04, "HSE06": -0.04, "PBEsol": -0.03}, "agreement_between_methods": "The three methods agree that it's within 0.1 eV of zero. They span 0.01 eV.", "parts_in_r²SCAN_eV": {"initial_state": -0.04, "screening": 0.0}, "alignment_and_images_included_in_r²SCAN_eV": -0.08, "reference_sites_in_r²SCAN": [{"neighbours": "4 O at 1.65 to 1.68 Å", "Bader_charge_e": 3.15}]}, {"line": "Y 3d", "atom": "Y2", "which": "the defect's own Y", "neighbours_in_r²SCAN": "6 O at 2.23 to 2.48 Å", "Bader_charge_in_r²SCAN_e": 2.2, "against": "the line of Y_La(0) in the same crystal", "shift_eV": {"r²SCAN": 0.13, "HSE06": 0.15, "PBEsol": 0.12}, "agreement_between_methods": "The three methods agree on the sign. They span 0.03 eV, or 22% of their mean size.", "parts_in_r²SCAN_eV": {"initial_state": 0.05, "screening": 0.08}, "alignment_and_images_included_in_r²SCAN_eV": 0.0, "reference_sites_in_r²SCAN": [{"neighbours": "7 O at 2.25 to 2.69 Å", "Bader_charge_e": 2.19}]}, {"line": "O 1s", "atom": "O6", "which": "the O whose bonds the defect changes most, or one of several such, which is on or near a site of its own, 1.7 Å from the nearest part of the defect", "neighbours_in_r²SCAN": "1 Si at 1.68 Å, 1 Y at 2.28 Å and 2 La at 2.46 to 2.47 Å", "Bader_charge_in_r²SCAN_e": -1.55, "against": "the line of O on the same kind of site in the perfect crystal", "shift_eV": {"r²SCAN": 1.48, "HSE06": 1.52, "PBEsol": 1.35}, "shift_from_the_mean_line_of_all_its_sites_eV": {"r²SCAN": 1.61, "HSE06": 1.65, "PBEsol": 1.48}, "agreement_between_methods": "The three methods agree on the sign. They span 0.17 eV, or 12% of their mean size.", "parts_in_r²SCAN_eV": {"initial_state": 0.74, "screening": 0.74}, "alignment_and_images_included_in_r²SCAN_eV": -0.11, "reference_sites_in_r²SCAN": [{"share": 0.33, "neighbours": "6 La at 2.73 Å", "Bader_charge_e": -1.44, "shift_from_the_mean_eV": -0.26}, {"is_this_atom's": true, "share": 0.67, "neighbours": "4 La at 2.37 to 2.45 Å", "Bader_charge_e": -1.36, "shift_from_the_mean_eV": 0.13}]}], "structure_in_r²SCAN": {"shape": "One Si lies 0.83 Å from a 7-fold site of La, with 4 O at 1.64 to 1.68 Å. One Y lies on a 7-fold site of La, with 6 O at 2.23 to 2.48 Å. Those two atoms are 3.40 Å apart.", "largest_force_eV_per_Å": 0.02, "triplet_above_the_closed_shell_at_this_structure_and_k_point_eV": 4.27, "nearest_and_most_shifted_atoms": {"columns": "atom, x, y and z (Å from the defect's middle), Bader charge (e), and initial-state shift (eV; La 3d, O 1s, Si 2p and Y 3d) from its own site in the perfect crystal, or for one of the defect's own atoms from its reference", "rows": ["Si1 0.000 1.138 1.265 +3.15 -0.04", "Y2 0.000 -1.138 -1.265 +2.20 +0.05", "O3 0.001 -0.405 1.816 -1.56 +0.46", "O4 1.398 1.995 1.506 -1.56 +0.61", "O5 -1.398 1.995 1.506 -1.56 +0.61", "O6 -0.001 0.975 -0.403 -1.55 +0.74", "O7 1.759 -2.087 -0.278 -1.39 +0.14", "O8 -1.759 -2.088 -0.277 -1.40 +0.14", "O9 0.000 -3.129 -2.505 -1.45 +0.21", "O10 -1.815 -0.019 -2.536 -1.45 +0.14", "O11 1.816 -0.015 -2.535 -1.45 +0.14", "La12 -1.948 2.292 -1.142 +2.10 +0.25", "La13 1.948 2.292 -1.143 +2.10 +0.25", "O14 0.001 -1.071 -4.790 -1.36 +0.00", "O15 0.001 3.824 3.645 -1.40 -0.29", "La16 -1.943 -2.231 -4.085 +2.09 -0.08", "La17 1.936 -2.082 2.120 +2.12 +0.28", "La18 -1.877 4.526 2.116 +2.11 +0.31", "La19 1.878 4.526 2.116 +2.11 +0.31"]}, "references": {"Si_La(+1)": "One Si lies 0.91 Å from a 7-fold site of La, with 4 O at 1.65 to 1.68 Å.", "Y_La(0)": "One Y lies on a 7-fold site of La, with 7 O at 2.25 to 2.69 Å."}, "primitive_cell_Å": ["3.9352 0.0000 0.0000", "-1.9676 3.4080 0.0000", "0.0000 0.0000 6.1270"], "supercell_matrix": [[2, 4, 0], [2, -2, 0], [-1, -2, -2]], "nearest_image_Å": 13.6}, "run_times": ["r²SCAN relaxation in VASP, with core levels and a triplet's single point, 3 runs (120 atoms): 2,207 to 3,050 s each on 16 vCPUs (AMD EPYC, Intel Xeon).", "r²SCAN relaxation of the perfect cell in VASP, with core levels (120 atoms): 1,021 s on 16 vCPUs (AMD EPYC).", "r²SCAN single point in VASP, and its Bader charges in critic2, 4 runs (120 atoms): 353 to 1,369 s each on 16 vCPUs (AMD EPYC).", "r²SCAN single points without a core hole and with each, in VASP, from a semilocal warm-up, 4 runs (120 atoms): 1,873 to 4,464 s each on 16 vCPUs (AMD EPYC).", "HSE06 single point without a core hole, in VASP, from a semilocal warm-up, 4 runs (120 atoms): 1,509 to 1,659 s each on 16 vCPUs (AMD EPYC, Intel Xeon).", "HSE06 single point with a core hole, in VASP, from a semilocal warm-up, 7 runs (120 atoms): 1,027 to 2,041 s each on 16 vCPUs (AMD EPYC, Intel Xeon).", "PBEsol single points without a core hole and with each, in VASP, from a semilocal warm-up, 4 runs (120 atoms): 431 to 1,007 s each on 16 vCPUs (AMD EPYC).", "PBEsol single point without a core hole, in VASP, from a semilocal warm-up (120 atoms): 292 s on 16 vCPUs (AMD EPYC)."]}